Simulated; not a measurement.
{"formula": "Ce3NdSm4N8", "space_group": "R-3m", "property": "magnetic ground state among collinear orders", "method": {"name": "r²SCAN", "program": "our DFT code", "known_error": "On compounds of Ce, Yb and the actinides in our tests, it told rightly whether a magnet has a net moment or is an antiferromagnet in 29 of 41, and gave moments to 30 of 43 that have no magnetic order. Its competing phases and elements may have used any of our builds. Put on one zero, their energies agreed within 0.13 meV per atom in nine of ten, but about one magnetic run in fifty ended in another state."}, "notes": ["The moments are spins alone, and a site's is that within a sphere whose radius is about 0.4 of its atom's shortest bond.", "Nd and Sm are calculated as trivalent, with their 4f electrons held in the core, so those moments and levels are left out. Their PAW files are pslibrary's, regenerated with an added f projector that was set by agreement with VASP.", "r²SCAN leaves the 4f electron of trivalent Ce at the Fermi level, which can make an insulator a metal. A partly filled 4f shell has several states in r²SCAN, and a calculation can end in one that is up to 0.1 eV per atom above the lowest.", "r²SCAN can give a metal moments that are too large, or that the real one lacks, and can choose the wrong order.", "The moment on Ce is the spin alone, without the orbital moment, which opposes the spin and is usually larger."], "caution": "Some of these results are doubtful; see the notes after them.", "values": {"magnetic_order_without_the_4f_moments_of_Nd_and_Sm": "antiferromagnetic", "kind_of_order_is_decided_in_this_method": false, "net_moment_without_the_4f_moments_of_Nd_and_Sm_μB_per_formula_unit": 0.0, "site_moments_without_the_4f_moments_of_Nd_and_Sm_μB": {"Ce": [0.49, -0.49]}, "list_of_orders": [{"order": "the ground state's order (spins opposed in none of the Ce–Ce pairs at 3.58 Å and half at 6.21 Å)", "energy_meV_per_magnetic_atom": -1.7}, {"order": "parallel spins", "energy_meV_per_magnetic_atom": 0}, {"order": "spins opposed in 1/3 of the Ce–Ce pairs at 3.58 Å and half at 6.21 Å", "energy_meV_per_magnetic_atom": 7.5}, {"order": "spins opposed in 1/3 of the Ce–Ce pairs at 3.58 Å and 5/12 at 6.21 Å", "energy_meV_per_magnetic_atom": 8.4}]}, "structure": {"cell": {"a": 7.169, "c": 17.566}, "sites": [["Ce", "9d", 0.5, 0, 0.5], ["Nd", "3b", 0, 0, 0.5], ["Sm", "3a", 0, 0, 0], ["Sm", "9e", 0.5, 0, 0], ["N", "6c", 0, 0, 0.2489], ["N", "18h", 0.1641, 0.8359, 0.0841]], "relaxed_in": "r²SCAN", "starting_structure": "a calculated one from the Alexandria database"}, "ground_state": {"method": "r²SCAN", "program": "our DFT code", "energy_above_hull_meV_per_atom": 3}, "notes_on_the_results": {"notes": ["By their coarse meshes of k-points, the list's energies can be several meV off.", "The magnetic order is undecided, since the lowest states are too close to rank with confidence. One of them has a net moment of 1.7 μB per formula unit, and the values are for another. Spins are parallel out to 3.58 Å, and opposed in half of the Ce–Ce pairs at 6.21 Å and in half at 7.17 Å. The spins form alternating (001) layers, 5.9 Å apart.", "This is the lowest state found from nine collinear starts. The list's distances and energies, per Ce, are from rougher runs with fewer k-points, on the structure relaxed from parallel spins. With the full k-points, and relaxed only where that promised a gain, this state lies 1.0 meV per Ce below parallel spins. Relaxing this order promised next to no gain, so its structure is the one to which the parallel start relaxed. The list leaves out further states, from +14.9 up."]}}